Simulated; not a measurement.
{"formula": "BaIn5", "space_group": "Cmmm", "property": "relaxed structure and formation energy", "method": {"name": "r²SCAN", "program": "dft", "known_error": "On alloys and other crystals with few anions or none in our tests, it missed measured formation enthalpies by 0.05 eV per atom and volumes by 1.5% on average. Its competing phases and elements may have used any of our builds. Put on one zero, their energies agreed within 0.13 meV per atom in nine of ten, but about one magnetic run in fifty ended in another state."}, "notes": ["A learned potential took the relaxation's first steps, and DFT finished it. No distortion of lower symmetry was looked for, except any that an order of spins or orbitals brings, so the crystal may be unstable against one.", "The hull is built from a list of measured and predicted phases of these elements, in the same method. Most of those were relaxed by a learned potential and then loosely by DFT, which in a few left the potential's cell as it was.", "The states at the Fermi level are averaged over about 0.1 eV.", "A label such as In1 counts that element's sites, in the structure's order.", "The formation energy is relative to bcc Ba and tetragonal In."], "values": {"formation_energy_eV_per_atom": -0.281, "energy_above_hull_meV_per_atom": 149, "cohesive_energy_eV_per_atom": 2.62, "band_gap_eV": 0.0, "states_at_fermi_level_per_eV_per_atom": 0.41, "unenhanced_sommerfeld_coefficient_mJ_per_K2_per_mol_of_atoms": 0.97, "density_g_per_cm3": 6.69, "volume_Å3_per_atom": 29.44, "magnetic_order": "none", "dimensions_of_bonding": 3, "is_polar": false, "nearest_neighbours_Å": {"In–In": 3.06, "Ba–In": 3.56}, "neighbours": {"Ba": "12 In at 3.56 Å [cuboctahedron]", "In1": "8 In (4 at 3.47 and 4 at 3.64 Å) and 4 Ba at 3.56 Å [cuboctahedron]", "In2": "10 In at 3.06 to 3.64 Å and 2 Ba at 3.56 Å [cuboctahedron]", "In3": "10 In at 3.22 to 3.56 Å and 2 Ba at 3.56 Å [cuboctahedron]"}, "lowest_mixture_of_other_formulas": [{"formula": "BaIn4", "space_group": "I4/mmm", "share_of_atoms": 0.556, "formation_energy_eV_per_atom": -0.513, "structure_is_from": "the Materials Project"}, {"formula": "BaIn7", "space_group": "P4/mmm", "share_of_atoms": 0.444, "formation_energy_eV_per_atom": -0.326, "structure_is_by_analogy": true}], "energy_above_that_mixture_meV_per_atom": 149}, "structure": {"cell": {"a": 4.91, "b": 13.974, "c": 5.148}, "sites": [["Ba", "2a", 0, 0, 0], ["In", "2c", 0.5, 0, 0.5], ["In", "4i", 0, 0.3154, 0], ["In", "4j", 0, 0.1755, 0.5]], "relaxed_in": "r²SCAN", "before_relaxation": {"source": "a guess, made by putting other elements into a known structure and scaling its cell", "space_group": "Cmmm", "cell": {"a": 5.074, "b": 14.177, "c": 5.127}, "sites": [["Ba", "2a", 0, 0, 0], ["In", "2c", 0.5, 0, 0.5], ["In", "4i", 0, 0.3208, 0], ["In", "4j", 0, 0.1756, 0.5]]}}, "notes_on_the_results": {"notes": ["Another structure of this formula, one from Alexandria in space group P6/mmm, lies 69 meV per atom below the crystal. That structure has a formation energy of −0.350 eV per atom and 29.4 Å³ per atom, and is listed with 6 atoms in its primitive cell. On its own mesh of k-points, that structure's gap is zero in r²SCAN.", "No moments survive from a start with parallel spins."]}, "run_times": {"relaxation_and_ground_state": ["The learned potential PET-MAD, first guess at the structure, which DFT may not use (6 atoms): 15 s on 4 vCPUs (AMD EPYC).", "r²SCAN single point, 4 runs (6 atoms): from 8 s (200 k-points, light settings) to 18 s (75 k-points, spin-polarised) on 4 vCPUs (Intel Xeon), summing to 52 s.", "r²SCAN relaxation (6 atoms, 200 k-points, 6 steps): 32 s on 4 vCPUs (Intel Xeon).", "r²SCAN relaxation (6 atoms, 480 k-points, 5 steps): 9 s on 16 vCPUs (AMD EPYC).", "r²SCAN single point with band energies (6 atoms, 270 k-points, bands at 238 k-points): 6 s on 16 vCPUs (AMD EPYC).", "Together these used 11 vCPU-minutes."]}}